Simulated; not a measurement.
{"formula": "LiBa3RhO6", "space_group": "C2/c", "property": "refractive index and optical absorption", "method": {"name": "r²SCAN by independent particles, moved to HSE06's gap, without excitons, local fields, phonons or spin–orbit coupling", "program": "dft", "known_error": "Our tests don't cover a spectrum that fails its checks."}, "notes": ["Coordinates of k are in the reciprocal axes of the conventional cell.", "The remaining notes are on the crystal's structure and ground state.", "r²SCAN can choose the wrong magnetic order, or give one to a crystal that really has none."], "caution": "Some of these results are doubtful; see the notes after them.", "structure": {"cell": {"a": 9.48, "b": 10.123, "c": 7.079, "beta": 93.71}, "sites": [["Li", "4e", 0, 0.7376, 0.25], ["Ba", "4e", 0, 0.3925, 0.25], ["Ba", "8f", 0.1841, 0.0714, 0.3952], ["Rh", "4c", 0.25, 0.25, 0], ["O", "8f", 0.0794, 0.1584, 0.0552], ["O", "8f", 0.1313, 0.4054, 0.9118], ["O", "8f", 0.2207, 0.1842, 0.7305]], "relaxed_in": "r²SCAN", "starting_structure": "a guess, made by putting other elements into another crystal's structure, and relaxing or resizing it with learned potentials"}, "values": {"refractive_index_at_589_nm": null, "onset_of_direct_absorption_at_1_per_μm_eV": null}, "ground_state": {"method": "r²SCAN", "program": "dft", "energy_above_hull_meV_per_atom": 0, "magnetic_order": "ferromagnetic", "kind_of_order_is_decided_in_this_method": false}, "notes_on_the_results": {"notes": ["The unshifted direct gap is under 0.15 eV. The dipoles grow as one over that gap, and a shift doesn't shrink them, so the absorption near the edge can be far too high. So none of the figures in these notes is given as a value.", "Optical spectrum by independent particles, in the DFT code with r²SCAN, without excitons, local fields, phonons or spin–orbit coupling. Every transition is moved up by 1.31 eV, which makes the least direct gap 1.41 eV, as in HSE06. That is also its band gap, to within 0.02 eV.", "The transition across r²SCAN's least direct gap, at the zone-boundary point k = (0, 1, 0), is forbidden or nearly so: its Kane energy 2|p|²/m is under 0.01 eV. No transition at that point up to 3.0 eV higher has a mean Kane energy of 1 eV.", "Averaged over polarisations, absorption reaches 1 per μm (10⁴ cm⁻¹) at 1.44 eV, which is 0.04 eV above the band gap of 1.39 eV, and 10 per μm at 1.64 eV. At 589 nm (2.10 eV) it is 0.17 per μm.", "Some polarisation reaches 1 per μm at 1.41 eV, and at 1.53 eV all of them do, a spread of 0.11 eV. The first polarisation lies at 32° from a and the last at 31° from c, 85° apart.", "Up to 8 eV, the mean ε₂, smoothed by 0.1 eV, has peaks of 7.4 at 1.8 eV, 3.5 at 2.9 eV, 4.6 at 5.7 eV and 7.6 at 7.5 eV.", "With the ions held, the mean permittivity is 5.95 in the static limit, for a long-wave index of 2.44 and a birefringence of 0.280. At 589 nm the mean refractive index is 1.82 (0.61 at 36° from a, 2.13 along b and 2.24 at 33° from c), with a birefringence of 1.629. That photon's energy lies above the direct gap, so the index there is the real part of a complex one, and can change fast with the wavelength. The mean index rises by 1.0327 from 656 to 486 nm, for an Abbe number of 0.8, which doesn't count, since the crystal absorbs at or near those wavelengths.", "Sunlight (AM1.5G) offers 33.2 mA/cm² above the band gap of 1.39 eV, of which a film 500 nm thick on a mirror, with no reflection at its front, absorbs 26.2. With only the radiative loss of a perfect absorber with that gap, the film's efficiency would be 26.3%.", "The shift exceeds the gap that it corrects, so the strength of the absorption near the edge is uncertain. In a magnet one shift for all transitions is crude, and those within an ion's own shell, which colour many such crystals, are missing.", "HSE06 can hold up moments and open a false gap in a compound of a 4d or 5d metal that is really a metal, as many ruthenates and molybdates are.", "The remaining notes are on the crystal's structure and ground state.", "The crystal's relaxation began in space group R-3c with 22 atoms in the primitive cell, and didn't keep that symmetry.", "The magnetic order is undecided, since the lowest states are too close to rank with confidence.", "Without a U, the gap in r²SCAN of a compound with moments on an open d shell can be several times too narrow.", "The ground state leaves out spin–orbit coupling, which is strong on Rh, and can change or remove the moments, and with them the order and any gap."]}, "run_times": {"this_property": ["HSE06 single point with band energies (22 atoms, 3×3×3 k-mesh, bands at 7 k-points, spin-polarised): 2.8 min on 16 vCPUs (AMD EPYC).", "r²SCAN single point with independent-particle optics (22 atoms, 270 k-points, 135-point k-mesh for the optics, 199 bands, k·p interpolation between the k-points, spin-polarised): 99 s on 16 vCPUs (Intel Xeon).", "r²SCAN single point with independent-particle optics (22 atoms, 270 k-points, 1 k-point for the optics, 66 empty bands, spin-polarised): 2.4 min on 16 vCPUs (Intel Xeon).", "Together these used 1.8 vCPU-hours."]}}